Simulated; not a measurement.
{"film": "amorphous In–Ga–Zn oxide (In:Ga:Zn = 5:1:3)", "defect": "an oxygen vacancy", "method": "Plane-wave PAW DFT in VASP 6.6.1, with the potentials In_d, Ga_d_GW, Zn, O and H, at 450 eV, in a periodic amorphous cell of about 72 metal atoms, made self-consistent at the one k-point (¼, ¼, ¼). Each run begins with a rough one in PBEsol, which in a charged cell gives a BRMIX warning, as it starts from neutral atoms. Every run is a single point at a structure that r²SCAN relaxed in our DFT code, in a cell that a learned potential had quenched. A defect's structure is a minimum from a search about one site. It needn't be the lowest there, nor its charge the stable one. The cell has one defect for about 100 O, and a uniform background cancels any charge. Its O are matched to the perfect film's by the least movement, which also names any vacant site, and a distance from the defect is from the nearest of that site and its H. r²SCAN and LAK are meta-GGAs, and HSE06 is a screened hybrid. A shift is a core electron's binding energy, as XPS sees it, less its element's mean in the perfect cell. An initial-state shift has no hole, and is that of the depth of r²SCAN's 1s level, for the metals too. A shift with the hole comes from the cost in total energy of taking an electron from one atom's O 1s, In 3d, Ga 2p or Zn 2p shell and out of the cell, while the valence electrons relax, without spin, and the atoms and the other core electrons are held. That cost less the 1s level's depth is set against its mean over eight O, or two atoms of that metal, drawn at random from the perfect cell, and the difference is added to the initial-state shift. A defect's cell is aligned with the perfect one on the levels of the half of the atoms that lie furthest from the defect. The atoms described are any hydroxyl's O, the nearest metal to any H on metal and, where electrons are trapped, the nearby metal or pair of metals whose spheres gain most s electrons in r²SCAN. Beside an H, those must also match the metals that hold the electrons in our DFT code. If that leaves no O or no metal, the most changed one is added, which is that within 4 Å whose 1s level the defect moves most, up or down. In, Ga and Zn count as bonded to O within 2.65, 2.35 and 2.5 Å, and to H within 2.45, 2.2 and 2.25, and H to O within 1.3.", "film's_making": "The film is modelled by 6 cubic, periodic and stoichiometric cells of 168 atoms, with no surface and no hydrogen of their own. A learned potential cooled each from a melt, at 10 K/ps from 1,900 to 700 K, at no pressure. 2 more of this film's cells were dropped for beginning to crystallise. r²SCAN relaxed the cells to zero pressure, though a cube keeps a shear stress of about 1 GPa, and aged them: it put a vacancy (neutral, and +2) or a proton at each O, or a hydride beside each metal atom, relaxed, undid that and relaxed again, and kept any form that was over 0.04 eV lower with no O–O or metal–metal bond. A wider search can still find lower ones. A sputtered or ALD film isn't made so, and its structure may differ.", "known_errors": "An initial-state shift can have the wrong sign beside a defect: in our first 450 or so defects, r²SCAN's hole added 0.4 to 1.0 eV at a hydroxyl, and took 0.3 to 1.0 eV from a metal with trapped electrons, 0.2 ± 0.1 from a hydride's metal and 0.1 ± 0.2 from an O beside a vacancy. Beside a charged defect that was alone, with no free carriers, the shifts would be roughly 0.2 eV higher for each positive charge and lower for each negative one, which can be 100% of them, and that isn't added. The few drawn atoms leave the zero of the shifts with a hole unsure by about 0.04 eV, or 8% of a shift of 0.5 eV. In five defects' cells, a cutoff of 600 eV or four k-points moved r²SCAN's shifts by at most 0.01 eV, or 2% of their mean size. Between gases, such shifts were within about 5% of those of PySCF with all electrons, though each metal had only two or three gases. No larger cell was tried, and no second code has repeated a film.", "lab_check": "Against hydroxyls' measured O 1s shifts in eight crystalline hydroxides and oxyhydroxides, r²SCAN's were 14% (0.16 eV) off on average, mostly too small, which passes our bar of 25%. LAK's and HSE06's were 12% off. In amorphous InGaZnO₄, ZnGa₂O₄ and ZnAl₂O₄, seven separations of O 1s from a metal's line, less the same in that metal's own oxide, were 92% (0.23 eV) off in r²SCAN, which misses that bar, though the sources themselves scatter by 0.1 to 0.3 eV. The shifts of metal–metal bonds in GaSe and InSe had the right sign and were 33% too small, but are too few for a test. No shift at a vacancy or a hydride was checked.", "series": "XPS shifts: oxygen vacancies in amorphous In–Ga–Zn oxide (In:Ga:Zn = 5:1:3)", "cell": {"name": "cell 2, site 113", "atoms_with_no_defect": "In40 Ga8 Zn24 O96", "side_Å": 12.97, "film's_density_g/cm³": 6.31}, "charge": "0", "metals_about_the_vacant_site_in_the_perfect_film": "In2GaZn", "atoms_within_4_Å_of_the_defect_or_described_below,_by_their_numbers_in_this_cell,_xyz_in_Å": "the vacant site: 0.00 0.00 0.00; Ga 45: 0.95 -1.40 -0.23; Zn 48: -0.38 -0.58 1.57; In 7: 0.90 2.17 -0.83; O 131: -2.08 0.45 1.53; O 151: 1.18 -1.43 -2.07; O 108: -0.76 2.82 0.27; O 159: 2.33 1.75 0.69; In 39: -2.52 1.65 -0.25; O 114: 0.35 0.91 2.87; O 72: -0.16 1.45 -2.69; O 124: 2.78 -1.30 0.33; O 89: 2.52 1.06 -1.83; O 80: 0.86 -3.31 0.05; O 129: -0.70 -2.17 2.66; Ga 41: 2.06 1.53 2.43; Zn 56: 1.34 0.15 -3.28; In 5: -1.40 2.24 2.42; O 99: -3.65 -0.14 -0.52; Ga 47: 3.64 -0.12 -0.79; Zn 70: -1.59 0.24 -3.58; Zn 54: -0.18 -2.38 -3.19", "about_this_form": ["In r²SCAN this form's highest filled level lies 0.3 to 0.7 eV under the conduction edge. "], "atoms": [{"line": "O 1s of atom 124", "is": "the most changed O within 4 Å", "neighbours_(and_how_many_O_each_metal_has)": "Ga at 1.84 Å (4 O), Ga at 1.91 Å (3 O), In at 2.16 Å (6 O)", "from_the_defect_Å": 3.09, "in_the_perfect_film": "Ga at 1.85 Å (4 O), Ga at 1.86 Å (4 O), In at 2.20 Å (6 O)", "moved_from_there_Å": 0.09, "initial-state_shift_in_r²SCAN_eV": -0.33, "of_which_the_change_from_the_perfect_film_eV": -0.37, "shift_with_the_hole_eV": {"r²SCAN": -0.22, "LAK": -0.22, "HSE06": -0.25}}, {"line": "Ga 2p of atom 45", "is": "a metal with a share of the trapped electrons", "neighbours": "O at 1.86, 1.91 and 1.94 Å; nearest metal Zn at 2.38 Å", "from_the_defect_Å": 1.71, "in_the_perfect_film": "O at 1.80, 1.84, 1.86 and 1.86 Å; nearest metal Zn at 2.99 Å", "moved_from_there_Å": 0.25, "s_electrons_gained_in_r²SCAN": 0.11, "initial-state_shift_in_r²SCAN_eV": -0.27, "of_which_the_change_from_the_perfect_film_eV": -0.27, "shift_with_the_hole_eV": {"r²SCAN": -0.78, "LAK": -0.78, "HSE06": -0.85}}, {"line": "Zn 2p of atom 48", "is": "a metal with a share of the trapped electrons", "neighbours": "O at 1.95, 1.98 and 2.11 Å; nearest metal Ga at 2.38 Å", "from_the_defect_Å": 1.71, "in_the_perfect_film": "O at 1.87, 2.00, 2.00 and 2.00 Å; nearest metal Ga at 2.99 Å", "moved_from_there_Å": 0.37, "s_electrons_gained_in_r²SCAN": 0.07, "initial-state_shift_in_r²SCAN_eV": 0.56, "of_which_the_change_from_the_perfect_film_eV": 0.27, "shift_with_the_hole_eV": {"r²SCAN": -0.15, "LAK": -0.21, "HSE06": -0.21}}], "other_atoms_within_4_Å": {"columns": "the atom (and its neighbours), its distance from the defect in Å, its initial-state shift in r²SCAN, and the change in that from the perfect film, in eV", "rows": ["In 7 (5 O, was 6 O) 2.49 0.11 -0.04", "O 131 (In3Zn) 2.62 0.33 0.10", "O 151 (InGaZn2) 2.78 -0.39 -0.17", "O 108 (In4) 2.93 0.30 -0.01", "O 159 (InGaZn) 2.99 -0.30 -0.09", "In 39 (5 O, was 6 O) 3.02 0.25 -0.19", "O 114 (In2GaZn) 3.03 0.88 -0.01", "O 72 (In2Zn2, was In3Zn2) 3.06 0.08 -0.24", "O 89 (In2GaZn) 3.29 0.08 -0.18", "O 80 (In3Ga) 3.43 0.05 -0.36", "O 129 (In2Zn2) 3.50 -0.11 -0.30", "Ga 41 (4 O) 3.53 -0.04 -0.04", "Zn 56 (5 O) 3.55 -0.20 -0.23", "In 5 (6 O) 3.58 0.25 0.20", "O 99 (In2Ga) 3.68 -0.08 -0.05", "Ga 47 (4 O) 3.72 -0.21 -0.16", "Zn 70 (4 O) 3.92 0.04 -0.16", "Zn 54 (4 O, was 5 O) 3.99 -0.60 -0.04"]}, "initial-state_shifts_in_r²SCAN_of_the_cell's_95_O": {"mean_change_from_the_perfect_film_of_the_11_within_4_Å_eV": -0.15, "greatest_eV": {"here": 1.16, "at_the_same_sites_in_the_perfect_film": 1.08}, "number_over_+0.8_eV": {"here": 2, "at_the_same_sites_in_the_perfect_film": 2}}, "mean_seconds_for_one_hole_on_16_vCPUs,_with_the_last_two_starting_from_r²SCAN's_orbitals": {"the start in PBEsol": 267, "r²SCAN": 432, "LAK": 574, "HSE06": 2844}, "run_times": ["r²SCAN ground state, with core levels and field gradients, in VASP, 2 runs (167 to 168 atoms): 593 to 703 s each on 16 vCPUs (Intel Xeon).", "single points with a core hole in r²SCAN, then LAK, then HSE06, in VASP, 3 runs (167 atoms): 3,157 to 4,606 s each on 16 vCPUs (AMD EPYC).", "LAK ground state, with core levels and field gradients, in VASP (167 atoms): 982 s on 16 vCPUs (Intel Xeon).", "HSE06 ground state, with core levels and field gradients, in VASP (167 atoms): 3,725 s on 16 vCPUs (AMD EPYC)."]}